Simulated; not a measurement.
{"formula": "Hf4PtZn3", "space_group": "Pmm2", "property": "Bader charges", "method": {"name": "r²SCAN, with Bader's analysis of the density", "program": "our DFT code", "known_error": "In our tests on over 100 crystals, our DFT code's and VASP's mean charges of an element differed by 0.01 e in the median, and by about 0.3 e at most, in perchlorates, where our DFT code's match a calculation with all the electrons."}, "notes": ["Sites are numbered by element in the order of the structure's list, and are given only where an element's atoms differ by 0.05 e or more.", "A Bader charge is not an oxidation state: in a salt it's usually smaller, and in an alloy it also counts how the atoms share the space.", "Our own script averages the atoms' charges, and gives any maximum of the density on a bond between two like atoms of a non-metal or metalloid to those atoms.", "Electrons between the atoms, as in an electride, count as an atom's unless the density has a maximum there.", "The values leave out spin–orbit coupling."], "structure": {"cell": {"a": 3.344, "b": 4.176, "c": 10.451}, "sites": [["Hf", "1a", 0, 0, 0], ["Hf", "1b", 0, 0.5, 0.3168], ["Hf", "1c", 0.5, 0, 0.5042], ["Hf", "1d", 0.5, 0.5, 0.8087], ["Pt", "1a", 0, 0, 0.7367], ["Zn", "1b", 0, 0.5, 0.5805], ["Zn", "1c", 0.5, 0, 0.2286], ["Zn", "1d", 0.5, 0.5, 0.0833]], "relaxed_in": "r²SCAN", "starting_structure": "a calculated one from the Alexandria database"}, "values": {"mean_charges_e": {"Hf": 1.35, "Pt": -2.08, "Zn": -1.11}, "charges_of_unlike_sites_e": {"Hf1": 1.32, "Hf2": 1.18, "Hf3": 1.29, "Hf4": 1.62, "Zn1": -0.98, "Zn2": -1.16, "Zn3": -1.19}, "mean_basin_volumes_Å3": {"Hf": 16.0, "Pt": 24.7, "Zn": 19.0}}, "ground_state": {"method": "r²SCAN", "program": "our DFT code", "energy_above_hull_meV_per_atom": 47, "magnetic_order": "none"}, "run_times": {"this_property": ["Our DFT code, r²SCAN single point with Bader charges (8 atoms, 594 k-points): 83 s on 4 vCPUs (AMD EPYC)."]}}